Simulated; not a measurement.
{"formula": "LaAsTe", "space_group": "Pnma", "property": "vacancy", "of": {"defect": "Te vacancy", "charge": 0}, "method": {"name": "r²SCAN+rVV10 supercell, relaxed in a fixed cell", "program": "dft", "known_error": "In 25 pure metals the vacancy's energy was 0.3 eV from the measured one on average and up to 1.1 eV off, and five vacancies other than O's in compounds with a gap were 0.2 to 1.1 eV too low; no alloy or metallic compound was checked, and of magnetic compounds only two oxides, whose O vacancies were 0.3 and 0.9 eV too high."}, "notes": ["It is in a supercell of 72 atoms that repeats every 13.0 Å.", "In the compound the chemical potential of Te is at most its element's, and wherever it is lower, the vacancy costs less by as much.", "This functional tends to spread electrons that may really be localised, with a distortion and a deep level, and no starting structure was made to localise a single one.", "Only the neutral defect was calculated, though in a crystal with a gap a charged one may cost less.", "The values leave out spin–orbit coupling."], "caution": "Some of these results are doubtful; see the notes after them.", "structure": {"cell": {"a": 7.902, "b": 4.179, "c": 10.343}, "sites": [["La", "4c", 0.2233, 0.25, 0.1559], ["As", "4c", 0.0879, 0.25, 0.4615], ["Te", "4c", 0.0919, 0.25, 0.8491]], "relaxed_in": "r²SCAN+rVV10", "starting_structure": "a measured one from the Crystallography Open Database"}, "values": {"formation_energy_with_its_atom_put_in_its_element_eV": 3.25, "the_same_with_no_atom_moved_eV": 3.42, "element_as": "trigonal Te (space group P3_121)", "change_of_net_moment_muB": 0.0}, "ground_state": {"method": "r²SCAN+rVV10", "program": "dft", "energy_above_hull_meV_per_atom": 0, "magnetic_order": "none"}, "notes_on_the_results": {"notes": ["In the unrelaxed cell, electrons or holes crowd the bands, for which our own rough estimate has taken 0.16 eV off. Without such corrections, relaxing gains 0.32 eV.", "Relaxing moves the nearest atoms: 5 La by 0.08 Å outwards; 2 As by 0.22 Å inwards.", "The crystal's gap in r²SCAN+rVV10 is 0.22 eV, and the vacancy leaves 2.0 electrons in the conduction band or near it. In so small a cell, the vacancy's energy can lie 0.5 eV from a lone one's.", "A learned potential (PET-OMat) gave DFT its first guess, and found no other low minimum by pushing the atoms around this vacancy.", "The remaining notes are on the crystal's structure and ground state.", "In r²SCAN+rVV10, a gap as narrow as this crystal's is often half the real one, or less."]}, "run_times": {"this_property": ["The learned potential PET-OMat, relaxations of a supercell with a vacancy (71 atoms, 1 defect position): 35 s on 16 vCPUs (AMD EPYC).", "r²SCAN+rVV10 relaxation in a fixed cell, 2 runs (9 k-points): 1.7 min (72 atoms, 5 steps) and 1.9 min (71 atoms, 7 steps) on 16 vCPUs.", "r²SCAN+rVV10 single point, 5 runs: from 10 s (12 atoms, 162 k-points) to 1.7 min (71 atoms, 9 k-points, spin-polarised) on 16 vCPUs (AMD EPYC), summing to 6.1 min.", "r²SCAN+rVV10 single point (12 atoms, 54 k-points): 8 s on 4 vCPUs (AMD EPYC).", "Together these used 2.7 vCPU-hours.", "Its runs, timed or not, include those on the perfect crystal, but not any shared ones behind its element's energy."]}}